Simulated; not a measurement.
{"formula": "NiPtTe2", "space_group": "R3m", "property": "relaxed structure and formation energy", "method": {"name": "r²SCAN+rVV10", "program": "our DFT code", "known_error": "On layered crystals in our tests, it missed measured formation enthalpies by 0.08 eV per atom and volumes by 1.9% on average. Its competing phases and elements may have used any of our builds. Put on one zero, their energies agreed within 0.13 meV per atom in nine of ten, but about one magnetic run in fifty ended in another state."}, "notes": ["A learned potential took the relaxation's first steps, and DFT finished it. No distortion of lower symmetry was looked for, except any that an order of spins or orbitals brings, so the crystal may be unstable against one.", "The values with spin–orbit coupling rest on a further run, with no atom moved. All the others leave it out. In our tests on six compounds, our DFT code and VASP differed by 0.01 eV per atom on average in the coupling's effect on the formation energy.", "The hull is built from a list of measured and predicted phases of these elements, in the same method. Most of those were relaxed by a learned potential and then loosely by DFT, which in a few left the potential's cell as it was.", "In our tests the cohesive energies of 22 transition metals missed by 0.4 eV per atom on average, and a compound carries its elements' errors in proportion.", "The states at the Fermi level are averaged over about 0.1 eV.", "A label such as Te1 counts that element's sites, in the structure's order.", "The formation energy is relative to ferromagnetic fcc Ni, fcc Pt and trigonal Te.", "Our list of phases has no other structure of this formula, so none was compared."], "structure": {"cell": {"a": 3.879, "c": 19.667}, "sites": [["Ni", "3a", 0, 0, 0], ["Pt", "3a", 0, 0, 0.2673], ["Te", "3a", 0, 0, 0.5325], ["Te", "3a", 0, 0, 0.7212]], "relaxed_in": "r²SCAN+rVV10", "before_relaxation": {"source": "a calculated one from the Alexandria database", "space_group": "R3m", "cell": {"a": 3.937, "c": 19.834}, "sites": [["Ni", "3a", 0, 0, 0], ["Pt", "3a", 0, 0, 0.2672], ["Te", "3a", 0, 0, 0.5333], ["Te", "3a", 0, 0, 0.7197]]}}, "values": {"formation_energy_eV_per_atom": -0.241, "energy_above_hull_meV_per_atom": 79, "cohesive_energy_eV_per_atom": 4.25, "band_gap_eV": 0.0, "states_at_fermi_level_per_eV_per_atom": 0.48, "unenhanced_sommerfeld_coefficient_mJ_per_K2_per_mol_of_atoms": 1.12, "density_g_per_cm3": 9.9, "volume_Å3_per_atom": 21.35, "magnetic_order": "none", "formation_energy_with_spin_orbit_eV_per_atom": -0.225, "band_gap_with_spin_orbit_eV": 0.0, "states_at_fermi_level_with_spin_orbit_per_eV_per_atom": 0.48, "dimensions_of_bonding": 2, "is_polar": true, "nearest_neighbours_Å": {"Ni–Te": 2.48, "Ni–Pt": 2.59, "Pt–Te": 2.61}, "neighbours": {"Ni": "3 Te at 2.48 Å and 3 Pt at 2.59 Å", "Pt": "3 Ni at 2.59 Å and 3 Te at 2.61 Å [3 more Te at 3.26 Å]", "Te1": "3 Pt at 2.61 Å", "Te2": "3 Ni at 2.48 Å"}, "shortest_distances_of_other_pairs_Å": {"Ni–Ni": 3.88, "Pt–Pt": 3.88}, "lowest_mixture_of_other_formulas": [{"formula": "PtTe2", "space_group": "P-3m1", "share_of_atoms": 0.75, "formation_energy_eV_per_atom": -0.427, "structure_is_from": "the Materials Project"}, {"formula": "Ni", "share_of_atoms": 0.25}], "energy_above_that_mixture_meV_per_atom": 79}, "notes_on_the_results": {"notes": ["Through its 3 Te, Ni shares corners with 6 Ni (Ni–Te–Ni 103°). Through its 3 Te, Pt shares corners with 6 Pt (Pt–Te–Pt 96°).", "The strongest bonds, judged by their lengths, form layers, and the shortest contact between those is Te–Te at 3.62 Å.", "No lower state came from starting with parallel or opposed spins."]}, "run_times": {"relaxation_and_ground_state": ["The learned potential PET-OMat, first guess at the structure, which DFT may not use (4 atoms): 14 s on 4 vCPUs (AMD EPYC).", "Our DFT code, r²SCAN+rVV10 single point, 6 runs: from 8 s (4 atoms, 400 k-points, light settings) to 17 s (8 atoms, 200 k-points, spin-polarised, light settings) on 4 vCPUs (AMD EPYC), summing to 74 s.", "Our DFT code, r²SCAN+rVV10 single point, 2 runs (8 atoms, 200 k-points, spin-polarised, light settings): 12 to 14 s each on 16 vCPUs (AMD EPYC).", "Our DFT code, r²SCAN+rVV10 relaxation (4 atoms, 500 k-points, 8 steps): 27 s on 4 vCPUs (AMD EPYC).", "Our DFT code, r²SCAN+rVV10 relaxation (4 atoms, 2,916 k-points, 4 steps): 16 s on 16 vCPUs (AMD EPYC).", "Our DFT code, r²SCAN+rVV10 single point with band energies (4 atoms, 500 k-points, bands at 300 k-points): 18 s on 4 vCPUs (AMD EPYC).", "Our DFT code, r²SCAN+rVV10 single point with density of states (4 atoms, 1,728 k-points): 26 s on 4 vCPUs (AMD EPYC).", "Our DFT code, r²SCAN+rVV10+SOC single point with density of states (4 atoms, 1,728 k-points): 27 s on 16 vCPUs (AMD EPYC).", "Together these used 29 vCPU-minutes."]}}